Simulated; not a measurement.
{"formula": "Cs4K2BiP", "space_group": "P-6m2", "property": "Bader charges", "method": {"name": "r²SCAN+rVV10, with Bader's analysis of the density", "program": "our DFT code", "known_error": "In our tests on over 100 crystals, our DFT code's and VASP's mean charges of an element differed by 0.01 e in the median, and by about 0.3 e at most, in perchlorates, where our DFT code's match a calculation with all the electrons."}, "notes": ["A Bader charge is not an oxidation state: in a salt it's usually smaller, and in an alloy it also counts how the atoms share the space.", "Our own script averages the atoms' charges, and gives any maximum of the density on a bond between two like atoms of a non-metal or metalloid to those atoms.", "The values leave out spin–orbit coupling.", "The remaining notes are on the crystal's structure and ground state.", "The ground state's two gaps alone don't show whether spin–orbit coupling has inverted the bands.", "Without spin–orbit coupling, the gap in r²SCAN+rVV10 of a compound of Pb, Bi or Po can be far wider than the real one, as it is in PbTe and Bi₂Te₃.", "With spin–orbit coupling a gap in r²SCAN+rVV10 is usually too narrow, unless the bands are inverted, so it needn't be nearer the real one than the gap without."], "structure": {"cell": {"a": 6.042, "c": 11.669}, "sites": [["Cs", "2g", 0, 0, 0.3417], ["Cs", "2h", "1/3", "2/3", 0.1767], ["K", "1e", "2/3", "1/3", 0], ["K", "1f", "2/3", "1/3", 0.5], ["Bi", "1a", 0, 0, 0], ["P", "1d", "1/3", "2/3", 0.5]], "relaxed_in": "r²SCAN+rVV10", "starting_structure": "a calculated one from the Open Quantum Materials Database"}, "values": {"mean_charges_e": {"Cs": 0.61, "K": 0.7, "Bi": -1.88, "P": -1.96}, "mean_basin_volumes_Å3": {"Cs": 44.4, "K": 27.2, "Bi": 72.0, "P": 59.4}}, "ground_state": {"method": "r²SCAN+rVV10", "program": "our DFT code", "energy_above_hull_meV_per_atom": 25, "magnetic_order": "none"}, "run_times": {"this_property": ["Our DFT code, r²SCAN+rVV10 single point with Bader charges (8 atoms, 144 k-points): 28 s on 4 vCPUs (Intel Xeon)."]}}